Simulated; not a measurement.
{"subject": "Segregation of S in place of Mo to the coincidence interface of tetragonal MoSi2(110) with N-terminated wurtzite AlN(000-1)", "series": ["Guests in place of Mo at the coincidence interface of tetragonal MoSi2(110) with N-terminated wurtzite AlN(000-1), in which the guest changes", "S in place of Mo at the interfaces of MoSi2 (C11b), in which the other material or the faces that meet changes"], "method": "Plane-wave PAW r²SCAN, at a cutoff of 510 eV, with no spin–orbit coupling, zero-point energy or entropy. The periodic cell has 153 sites and one guest for every 0.71 nm² of the interface, 9.0 Å from its images. Its size is fixed, and its second interface, whose atoms are held, is 15.7 Å away across the MoSi2. The learned potential PET-MAD proposed forms at the interface from 52 starts. r²SCAN relaxed 7 of those forms, mostly the likeliest to be lowest. The perfect crystal, in a cell of 81 sites, was searched likewise. Throughout, the perfect crystal included, the guest replaces one Mo atom. It may prefer another sort of site, which isn't compared here. A guest beside a vacancy wasn't tried, and a large one may lie lower there. Nor was it tried on the sites of the AlN or inside that, where it may lie lower. Relaxations ran to 0.015 eV/Å, looser than the program's default, on 6 k-points with a Gaussian smearing of 0.25 eV. Each energy is a single point on 30 k-points, at a smearing of 0.15 eV, with a search for lower electronic states, extrapolated to no smearing. In those the program solves a few k-points and interpolates to the rest, which isn't its default, and the search's trials take a coarser mesh. The other cells' meshes are about as dense. The other methods are such single points on r²SCAN's lowest structures, scaled to their own volume of MoSi2: PBEsol (480 eV, lengths × 0.9978) and RPBE (480 eV, lengths × 1.0101). Neighbours are an element's atoms up to 1.25 times as far as its nearest. A segregation energy is a form's energy less that of the guest's lowest form in the perfect crystal, so a negative one means that the interface binds it. The perfect crystal's lowest form was also relaxed in r²SCAN in a cell of 432 sites. That changes its lowest energy by +0.00 eV in r²SCAN, +0.01 eV in PBEsol and +0.01 eV in RPBE, and the segregation energies count from there. Whether the guest would dissolve or precipitate isn't tested.", "known_errors": "In our tests on 6 cases at interfaces, twice the area moved the lowest segregation energy by 0.04 eV on average (8% of the mean size, and at most 0.11 eV), and the change in the work of separation by 0.07 eV on average (8% of the mean size, and at most 0.18 eV). Harder searches on other potentials found a form over 0.05 eV lower, in the bulk or at the interface, in none of 20 random cases, and on the faces in 4 of 20. None of those tests had a compound wire or SiO2. In MoSi2 and WSi2 a defect's energy can converge slowly with the cell's size. So a weak binding's sign may differ at a lower coverage. ", "lab_check": "Too few measurements could be compared to pass or fail our segregation energies at interfaces. Against the only one, a loosely measured enthalpy at Al's interface with Al₂O₃, r²SCAN bound the guest too weakly, by 57% of the measured size.", "clean_interface": {"method": "r²SCAN", "surface_cells_of_wire_and_partner": [4, 9], "angle_between_their_shortest_lattice_vectors_deg": 0.1, "wire_strain_percent": 0, "partner_principal_strains_percent": [-2.8, -3.1], "wire_thickness_A": 15.7, "partner_thickness_A": 10.5, "wire_atoms_in_a_full_layer": 12, "wire_atoms_added_at_the_interface": 9, "wires_outer_layers": [{"atoms": 9, "spacing_from_the_partners_first_layer_A": 1.87}], "pairs_across_the_interface": {"Mo-Al": {"shortest_A": 3.15, "within_3.3_A": {"pairs_per_nm2": 9.9, "mean_A": 3.2}}, "Mo-N": {"shortest_A": 2.15, "within_2.7_A": {"pairs_per_nm2": 4.2, "mean_A": 2.19}}, "Si-Al": {"shortest_A": 2.7, "within_2.78_A": {"pairs_per_nm2": 2.8, "mean_A": 2.71}}, "Si-N": {"shortest_A": 1.78, "within_2.18_A": {"pairs_per_nm2": 8.5, "mean_A": 1.81}}}, "work_of_separation_J_m2": 4.96, "parted_face": "The faces keep the interface's own arrangement or number of atoms, so they aren't both perfect.", "work_of_adhesion_against_a_perfect_face_J_m2": 3.94, "work_of_parting_one_layer_within_the_wire_J_m2": 3.26, "found_by": "learned potentials' searches over translations and the number of the wire's formula units, with the lowest forms relaxed in r²SCAN. The orientation and termination were chosen, and the interface was kept sharp."}, "doubts": ["Some of these results are doubtful; see the notes after them."], "in_the_perfect_crystal": [{"form": "in place of Mo", "r²SCAN": {"site_without_the_guest": {"neighbours": "10 Si at a mean 2.60 Å and 4 Mo at a mean 3.20 Å", "Voronoi_volume_A3": 13.3}, "guest_off_that_site_A": 0.84, "guest_to_neighbours_A": {"Si": [2.08, 2.38, 2.38, 2.38, 2.39]}, "guest_Voronoi_volume_A3": 13.6, "largest_move_of_the_host_A": 0.3, "guest_Bader_charge_e": -1.58}}], "at_the_interface": [{"form": "in place of Mo, 1.4 Å from the plane", "such_places_per_nm2": 1.41, "r²SCAN": {"site_without_the_guest": {"neighbours": "1 N at a mean 2.21 Å, 6 Si at a mean 2.56 Å and 4 Mo at a mean 3.08 Å", "Voronoi_volume_A3": 13.3}, "guest_off_that_site_A": 1.3, "guest_to_neighbours_A": {"Si": [2.22, 2.41], "Mo": [2.47, 2.54], "N": [2.76, 3.15, 3.2], "Al": [2.99]}, "guest_Voronoi_volume_A3": 17.3, "largest_move_of_the_host_A": 1.34, "guest_Bader_charge_e": -1.13, "segregation_energy_eV": -3.98}}, {"form": "in place of Mo, 0.6 Å from the plane (the tightest site)", "such_places_per_nm2": 1.41, "r²SCAN": {"site_without_the_guest": {"neighbours": "1 N at a mean 2.15 Å, 6 Si at a mean 2.54 Å and 4 Mo at a mean 3.00 Å", "Voronoi_volume_A3": 12.9}, "guest_off_that_site_A": 0.6, "guest_to_neighbours_A": {"N": [1.78], "Si": [2.32, 2.8]}, "guest_Voronoi_volume_A3": 14.3, "largest_move_of_the_host_A": 0.94, "guest_Bader_charge_e": -0.42, "segregation_energy_eV": -3.3}}, {"form": "off its site, 1.4 Å from the plane, with one Mo site (the roomiest) left empty 2.4 Å away", "such_places_per_nm2": 1.41, "r²SCAN": {"site_without_the_guest": {"neighbours": "10 Si at a mean 2.66 Å and 3 Mo at a mean 3.08 Å", "Voronoi_volume_A3": 13.8}, "guest_off_that_site_A": 2.43, "guest_to_neighbours_A": {"Si": [2.19, 2.22, 2.25, 2.57], "N": [2.86, 2.91, 3.19]}, "guest_Voronoi_volume_A3": 15.8, "largest_move_of_the_host_A": 0.42, "guest_Bader_charge_e": -1.58, "segregation_energy_eV": -3.03}}, {"form": "off its site, 1.4 Å from the plane, with one Mo site left empty 2.5 Å away", "such_places_per_nm2": 1.41, "r²SCAN": {"site_without_the_guest": {"neighbours": "10 Si at a mean 2.66 Å and 3 Mo at a mean 3.07 Å", "Voronoi_volume_A3": 13.7}, "guest_off_that_site_A": 2.46, "guest_to_neighbours_A": {"Si": [2.18, 2.21, 2.24, 2.58], "N": [2.85, 2.92, 3.18], "Al": [2.99]}, "guest_Voronoi_volume_A3": 15.8, "largest_move_of_the_host_A": 0.46, "guest_Bader_charge_e": -1.59, "segregation_energy_eV": -2.93}}, {"form": "in place of Mo, 1.2 Å from the plane", "such_places_per_nm2": 1.41, "r²SCAN": {"site_without_the_guest": {"neighbours": "1 N at a mean 2.21 Å, 6 Si at a mean 2.55 Å and 4 Mo at a mean 3.09 Å", "Voronoi_volume_A3": 13.2}, "guest_off_that_site_A": 1.0, "guest_to_neighbours_A": {"Si": [2.2, 2.52], "Mo": [2.47, 2.67], "N": [2.63, 3.04], "Al": [3.04, 3.41]}, "guest_Voronoi_volume_A3": 14.6, "largest_move_of_the_host_A": 0.62, "guest_Bader_charge_e": -1.1, "segregation_energy_eV": -2.88}}, {"form": "off its site, 1.6 Å from the plane, with one Mo site left empty 2.4 Å away", "such_places_per_nm2": 1.41, "r²SCAN": {"site_without_the_guest": {"neighbours": "9 Si at a mean 2.58 Å and 4 Mo at a mean 3.21 Å", "Voronoi_volume_A3": 13.5}, "guest_off_that_site_A": 2.44, "guest_to_neighbours_A": {"Si": [2.15, 2.22, 2.25, 2.5], "N": [2.92, 3.12, 3.54]}, "guest_Voronoi_volume_A3": 16.0, "largest_move_of_the_host_A": 0.33, "guest_Bader_charge_e": -1.58, "segregation_energy_eV": -2.87}}], "lowest_form": {"segregation_energy_eV": {"r²SCAN": -3.98, "PBEsol": -3.48, "RPBE": -3.5}, "agreement": "The methods agree on the sign. In r²SCAN, PBEsol and RPBE the interface binds the guest. They span 0.50 eV, or 13% of the largest."}, "cohesion": {"method": "The cell is parted between its two materials by 13 Å of vacuum, with a dipole correction, and relaxed. The change in the work of separation is the guest's energy on the faces less that in its lowest form at the interface (Rice and Wang's measure), so a positive one strengthens it and a negative one embrittles it. This is ideal brittle parting, with no plasticity, and it matters only as far as the guest gathers there. r²SCAN relaxed 5 of the potential's forms on the faces. The two materials stay joined at the cell's second interface.", "lab_check": "This sort missed its lab check, of the sign of a guest's effect on adhesion. With the guest in the lowest form that counted on either face, r²SCAN (in some cases r²SCAN+rVV10) had the right sign in 12 of 13 cases where it lowers a measured adhesion, and in 6 of 11 where it raises one (3 of 11 before we found values on oxides' faces unsound, and stopped counting them). With the guest kept on the wire's face those were 9 of 13 and 9 of 11. Most of the measurements are loose, and a bare face can be far more reactive than a real one.", "doubts": ["Some of these results are doubtful; see the notes after them."], "with_the_guest_on_the_face_of_the_wire": {"form": "in place of Mo, 0.7 Å beyond the outermost plane of the face of MoSi2", "r²SCAN": {"site_without_the_guest": {"neighbours": "6 Si at a mean 2.52 Å and 4 Mo at a mean 3.11 Å"}, "guest_off_that_site_A": 1.36, "guest_to_neighbours_A": {"Si": [2.2, 2.45], "Mo": [2.43]}, "largest_move_of_the_host_A": 1.26, "guest_Bader_charge_e": -1.12, "change_in_work_function_eV": 0.16, "segregation_energy_eV": -8.02}}, "with_the_guest_on_the_face_of_the_other_material": "No form there counted, so there's no value, though that parting may be the easier one.", "notes_on_the_results": {"doubts": ["A form that counts on the faces moves three or more of the host's atoms by over 0.6 Å in this narrow cell, so its energy may depend on the coverage. ", "In r²SCAN, PBEsol and RPBE, on the faces, the cell without the guest is magnetic, and the guest can change its moments.", "The clean MoSi2 parts more easily within itself, so this isn't where the joint would break, and its own atoms may also gain by staying on the other face.", "So its faces are metastable, and the value of a guest that disturbs them is unsure by up to about 1.1 eV."]}}, "structure": {"about": "The lowest form at the interface, relaxed in r²SCAN, in Å, from the guest outwards. The interface is normal to z.", "cell": [[9.035, 0.0, 0.0], [4.496, 7.837, 0.0], [1.153, 0.649, 26.192]], "atoms": "S 0.00 0.00 0.00; Si -1.33 -0.08 -1.78; Si 1.04 1.14 -1.85; Mo 1.08 -1.52 -1.61; Mo 0.72 2.42 0.27; N -0.89 -0.69 2.51; Si 2.51 -1.21 0.53; Al 0.60 0.18 2.92; N 0.61 1.96 2.40; N 2.14 -0.76 2.25; Mo -1.31 2.53 -1.87; Si -1.23 -2.73 -1.71; Si 0.31 -3.42 0.60; Si -2.27 2.70 0.51; Si 3.33 -0.13 -1.67; Al -2.37 0.22 2.89; N -2.40 2.01 2.24; Al -0.89 -2.37 3.07; Si 3.22 2.27 0.66; Mo -0.11 0.50 -3.98; Si -3.53 1.20 -1.73; N 0.60 -3.28 2.40; Mo -2.44 -3.30 0.40; Mo -3.47 -1.41 -1.82; Al -0.87 2.77 3.08; Si -4.11 -1.19 0.56; Mo 3.26 2.42 -1.77; Al 2.10 -2.44 3.09; Si -0.10 -2.09 -3.99; N -3.91 -0.67 2.28; Si 2.14 -0.80 -3.96; Al 2.08 2.83 3.06; Al 3.61 0.17 2.96; N 3.61 1.92 2.35; N -2.38 -3.26 2.52; Si -2.39 -0.79 -4.04; N 0.66 0.19 4.86; Si 2.16 1.83 -4.02; Si -2.39 1.83 -4.02; Si -0.13 3.14 -4.05; N -2.43 0.21 4.83; Al -3.84 -2.38 3.13; Al -0.88 -0.67 5.45; N -0.87 -2.45 4.95; Si -3.58 -3.95 -1.83; Mo 2.15 -3.39 -4.03; N -0.89 2.78 4.94; Mo -2.36 -3.39 -4.00; N 2.13 -2.43 4.94; Al 0.62 1.90 5.57; Mo 4.39 0.52 -4.01; Al 2.12 -0.68 5.55; N 2.12 2.79 4.93; N 3.63 0.17 4.84; Si -5.17 -3.37 0.85; Al -2.40 1.91 5.55; Si -1.24 -0.11 -6.28; Si 0.99 1.18 -6.27; Si -4.62 -2.07 -4.02; Mo 1.01 -1.41 -6.24; Al 0.63 -3.31 5.56; Al 5.13 2.80 3.01; Si -5.77 -2.76 -1.82; Si 4.37 3.13 -4.01; N -3.88 -2.41 4.98; N -5.37 -3.27 2.62; Al -3.89 -0.66 5.55; Mo -1.26 2.49 -6.26; Al 3.62 1.91 5.54; Al -2.38 -3.31 5.57; Si 5.55 3.74 -1.82; Si -1.25 -2.73 -6.27; Si 3.28 -0.11 -6.26; Si -3.53 1.18 -6.27; Mo -3.50 -1.42 -6.27; N -0.88 -0.69 7.36; Mo 3.26 2.50 -6.26; Si 1.03 -4.03 -6.28; N 5.13 2.79 4.88; N 0.62 1.90 7.45; N 2.14 -0.71 7.43; N -2.39 1.91 7.42; Al 0.62 0.15 8.07; N 0.65 -3.33 7.41; Si -3.49 -4.02 -6.28; Al -2.37 0.16 8.03; Al -0.87 -2.44 7.99; N -3.90 -0.70 7.43; Al -5.39 -3.31 5.58; N 3.63 1.89 7.42; N -2.39 -3.33 7.44; Mo -0.13 0.55 -8.50; Al -0.89 2.77 8.12; Al 2.14 -2.45 8.09; Si -0.11 -2.06 -8.52; Si 2.13 -0.76 -8.51; Al 2.13 2.77 8.09; Al 3.63 0.16 8.10; Si -2.40 -0.76 -8.53; Si -5.77 -2.73 -6.28; Si 2.14 1.87 -8.53; Si -2.38 1.86 -8.54; Si -0.15 3.16 -8.54; Al -3.88 -2.44 8.09; Mo 2.14 -3.37 -8.50; Mo -2.38 -3.37 -8.52; Mo 4.39 0.55 -8.51; N -5.39 -3.32 7.46; Si -4.62 -2.05 -8.54; Al 5.14 2.77 8.05; N 0.63 0.12 9.96; Si 4.37 3.15 -8.53; N -2.36 0.14 9.90; N -0.86 -2.47 9.85; N -0.89 2.75 10.02; N 2.12 -2.46 9.97; N 2.16 2.75 9.97; Al -0.89 -0.77 10.56; N 3.64 0.14 9.99; Mo 1.00 -1.40 -10.71; Al 0.65 1.87 10.67; Si -1.26 -0.08 -10.79; Si 0.99 1.22 -10.79; Al 2.14 -0.73 10.68; N -3.87 -2.45 9.98; Al -2.44 1.85 10.63; Al 0.60 -3.34 10.57; Mo -1.26 2.53 -10.75; Si -1.27 -2.71 -10.79; Si 3.27 -0.08 -10.78; Al -3.86 -0.69 10.64; Al -2.34 -3.32 10.61; Al 3.69 1.88 10.64; Mo -3.52 -1.39 -10.78; Si -3.54 1.21 -10.82; N 5.15 2.77 9.90; Mo 3.25 2.52 -10.78; Si 1.02 -4.01 -10.79; Si -3.49 -4.00 -10.84; Al -5.38 -3.32 10.68; Si -5.78 -2.71 -10.78; Mo -0.13 0.57 -12.91; Si -0.10 -2.02 -12.94; Si 2.08 -0.75 -12.95; Si -2.39 -0.71 -13.06; Si 2.11 1.89 -13.04; Si -2.40 1.89 -13.05; Mo 2.13 -3.33 -12.90; Si 0.96 3.81 13.08; Mo -2.38 -3.33 -13.05; Mo 4.37 0.57 -13.01; Si -4.64 -2.04 -13.04; Si 4.39 3.19 -13.06"}, "notes_on_the_results": {"doubts": ["A form that counts at the interface moves three or more of the host's atoms by over 0.6 Å in this narrow cell, so its energy may depend on the coverage. "]}, "run_times": ["relaxations with the learned potential PET-MAD, which propose the guest's sites, 3 runs (81 to 153 atoms): 66 to 839 s each on 16 vCPUs (AMD EPYC, Intel Xeon).", "r²SCAN relaxation, 18 runs (81 to 153 atoms): 67 to 2,181 s each on 8 vCPUs (AMD EPYC, Intel Xeon).", "r²SCAN single point, with a search for lower electronic states, in the DFT code, 4 runs (81 atoms): 222 to 360 s each on 8 vCPUs (AMD EPYC).", "PBEsol stresses of the perfect crystal, for its lattice, in the DFT code (3 atoms): 20 s on 16 vCPUs (AMD EPYC).", "PBEsol single point, with a search for lower electronic states, in the DFT code, 4 runs (81 atoms): 78 to 196 s each on 8 vCPUs (AMD EPYC).", "RPBE stresses of the perfect crystal, for its lattice, in the DFT code (3 atoms): 19 s on 16 vCPUs (AMD EPYC).", "RPBE single point, with a search for lower electronic states, in the DFT code, 4 runs (81 atoms): 99 to 208 s each on 8 vCPUs (AMD EPYC).", "r²SCAN single point, with a search for lower electronic states, in the DFT code, 2 runs (153 atoms): 41 to 153 s each on one H200.", "r²SCAN single point, with a search for lower electronic states, in the DFT code, 6 runs (153 to 432 atoms): 55 to 111 s each on one H100.", "r²SCAN single point, with a search for lower electronic states, in the DFT code, 4 runs (153 atoms): 925 to 3,010 s each on 16 vCPUs (Intel Xeon).", "PBEsol single point, with a search for lower electronic states, in the DFT code, 5 runs (153 to 432 atoms): 24 to 54 s each on one H100.", "PBEsol single point, with a search for lower electronic states, in the DFT code, 2 runs (153 atoms): 19 to 56 s each on one H200.", "RPBE single point, with a search for lower electronic states, in the DFT code, 5 runs (153 to 432 atoms): 22 to 68 s each on one H100.", "RPBE single point, with a search for lower electronic states, in the DFT code, 2 runs (153 atoms): 20 to 67 s each on one H200.", "r²SCAN relaxation (153 atoms): 31 s on one H200.", "r²SCAN relaxation, 11 runs (153 to 432 atoms): 18 to 95 s each on one H100.", "rev-vdW-DF2 stresses of the perfect crystal, for its lattice, in the DFT code (3 atoms): 36 s on 16 vCPUs (Intel Xeon).", "rev-vdW-DF2 single point, with a search for lower electronic states, in the DFT code, 2 runs (81 atoms): 110 to 112 s each on 8 vCPUs (AMD EPYC).", "rev-vdW-DF2 single point, with a search for lower electronic states, in the DFT code, 2 runs (432 atoms): 26 to 34 s each on one H100."]}